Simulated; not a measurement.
{"formula": "V3Pt", "space_group": "Pm-3n", "property": "dilute substitutional solute", "of": {"solute": "Au"}, "method": {"name": "r²SCAN supercell, relaxed in a fixed cell and corrected for its strain", "program": "dft", "known_error": "In pure non-magnetic metals, plain r²SCAN missed 22 measured heats of solution by 0.13 eV on average and up to 0.5, 32 changes of volume by 0.6 Å³ and up to 3.8, with transition metals' the worst, and 18 bindings with a vacancy by 0.07 eV and up to 0.2, and all three heats at saturation were 0.3 to 0.7 eV too high; no compound was checked; no magnet was checked in this functional."}, "notes": ["One atom of Au took the place of one of Pt or V in an antiferromagnetic supercell of 64 atoms that repeats every 9.6 Å, and the atoms were relaxed in the fixed cell. Each of three unlike sites was calculated.", "The values leave out spin–orbit coupling.", "The remaining notes are on the crystal's structure and ground state.", "r²SCAN can give a metal moments that are too large, or that the real one lacks, and can choose the wrong order."], "caution": "Some of these results are doubtful; see the notes after them.", "structure": {"cell": {"a": 4.794}, "sites": [["V", "6c", 0.25, 0, 0.5], ["Pt", "2a", 0, 0, 0]], "relaxed_in": "r²SCAN", "starting_structure": "a measured one from the Crystallography Open Database"}, "values": {"heat_of_solution_from_its_element_eV": null, "heat_of_solution_at_saturation_eV": null, "change_of_volume_Å3_per_solute_atom": null}, "ground_state": {"method": "r²SCAN", "program": "dft", "energy_above_hull_meV_per_atom": 0, "magnetic_order": "antiferromagnetic"}, "notes_on_the_results": {"notes": ["With the Au on V, a check fails. It changes the moments of atoms over 5.3 Å away by up to 0.7 μB, so the supercell has left the crystal's magnetic state. So the numbers below are only as calculated, and none counts as a value.", "Its heat of solution on Pt is 0.16 eV, counted from fcc Au (space group Fm-3m). That is for the growth of the host that favours the solute most, with a chemical potential, counted from the element at 0 K, of −1.37 eV for Pt, in equilibrium with solid V₁₃Pt₃ from our own calculations. The heat would be 0.54 eV on V and 0.66 eV on V, in the growth that favours each. So those differences needn't be site preferences. The Au prefers the site of Pt to that of V by 0.49 eV where the host is grown poorest in Pt, and the site of Pt to that of V by 0.05 eV where it is poorest in V. At saturation the heat on Pt is 0.31 eV, with chemical potentials, counted from the elements at 0 K, of −0.15 eV for Au and −1.37 eV for Pt, in equilibrium with solid V₁₃Pt₃ from our own calculations and solid VAu₂ from the Materials Project. That heat depends on how stable solid V₁₃Pt₃ really is, for which only a predicted structure was used. The higher the heat at saturation, the less dissolves.", "With the Au on Pt, relaxing moves the nearest atoms: 12 V by 0.03 Å outwards. The Au stays on the site, and as nearest neighbours has 12 V at 2.71 Å. By the cell's stress and the host's bulk modulus, each atom of Au would swell the crystal by 2.7 Å³, or 20% of a mean atom's volume. The Au has next to no moment.", "On V the Au would change the volume by +4.9 Å³, and has 10 V at 2.56 to 2.92 Å and 4 Pt at 2.77 Å.", "No site between the atoms was calculated. Each cell was relaxed again after the Au had been pushed 0.3 Å off its place, so that no symmetry could hold it. That relaxation gained 0.05 eV for the lone Au on V, but a later run or check failed there, so the results above leave that out. A lower form may still have been missed. Zero-point motion and the entropy of vibrations are left out."]}, "run_times": {"this_property": ["Choice of a supercell: 3 s on 16 vCPUs (AMD EPYC).", "r²SCAN single point (8 atoms, 1,536 k-points, spin-polarised): 32 s on 16 vCPUs (AMD EPYC).", "r²SCAN single point, 5 runs (spin-polarised): from 31 s (8 atoms, 1,536 k-points) to 12 min (64 atoms, 192 k-points) on 16 vCPUs (AMD EPYC), summing to 34 min.", "r²SCAN single point (64 atoms, 192 k-points, spin-polarised): 21 min on 32 vCPUs (AMD EPYC).", "r²SCAN relaxation in a fixed cell, 10 runs (64 atoms, 3×3×3 k-mesh, spin-polarised): from 2.9 min (4 steps) to 12 min (7 steps) on 16 vCPUs (AMD EPYC), summing to 59 min.", "Together these used 36 vCPU-hours.", "Its runs, timed or not, include those on the perfect crystal, but not any shared ones behind its elements' energies and its competing phases."]}}